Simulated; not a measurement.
{"material": "Cr on Cd₂SeTe(110)", "family": "semiconductors under one contact", "design": {"semiconductor": "Cd2SeTe", "face": "(110)", "contact": "Cr"}, "name": "Cr on Cd₂SeTe(110)", "semiconductor": "Cd2SeTe", "semiconductor_face": "(110)", "contact": "Cr", "contact_structure": "bcc", "contact_space_group": "Im-3m", "spin": "none, so any magnetic order is left out", "terminating_element": null, "segregated_element": null, "method": "Periodic cells of alternating semiconductor and contact, each with two interfaces and its own orientation of the contact, which takes the strain. The learned potential PET-MAD chose each cell's endings and arrangement. Our DFT code then relaxed all but the semiconductor's middle in r²SCAN (PAW, 480 eV). A barrier joins r²SCAN's Fermi level to the bulk's HSE06 band edges through the electrostatic potential in that middle, with spin–orbit coupling in the valence edge. It and the interface energy are means of the cell's two interfaces. The interface energy is against the bulk semiconductor and the strained contact, whose strain energy is the learned potential's, at the chemical potentials given, which are in the middle of any range that is left free, and against the pure element for any added atoms. That with no reservoir has each cell at the potentials that favour it least, of those that the two crystals allow with the difference between the two mixed elements held as given. A relaxation has settled once its forces are under 0.12 eV/Å and the next step promises under 0.03 eV, or once they are under 0.35 eV/Å and two steps have gained under 0.03 eV.", "check_against_measurements": {"summary": "The calculated electron barriers were compared with 84 published values, for cleanly laid metals and a few silicides on 16 semiconductors, and their difference between two semiconductors under one contact was 0.42 eV off (root mean square), or 0.38 eV without two partly finished cases. Diamond, SiC, GaN and ZnO were then set aside, as their barriers had been 0.6 to 1.2 eV off in separate checks of changing the contact, and on the other eleven it was 0.30 eV off, against 0.58 eV for predicting none, with barriers that were 0.16 eV too low on average, and nearly 0.4 eV on ZnS, ZnTe and CdTe. The difference between two contacts on one III–V crystal was worse than predicting none, and so was that between two nitrides or other such compounds on Si or Ge. On Ge, counting a later comparison, six of the seven contacts that were calculated under 0.35 eV measure 0.49 to 0.60. The ordered alloys, InAs, GaSb, AlSb, AlP, BP, BAs, BeTe, CdSe, the polar faces of CdS, compound contacts on any of these but Si and Ge, hole barriers, interface energies and the effect of changing the face are unchecked.", "properties": {"electron barrier": {"bar": "missed, with an error in a change of 0.42 eV, against a bar of 0.40 and 1.50 for predicting no change, once two partly finished cases are counted", "least_change_taken_as_resolved": "0.45 eV"}}, "failed": {"a barrier's change between two contacts on one III–V crystal": "an error in a change of 0.22 eV, against a bar of 0.40 and 0.17 for predicting no change", "a barrier's change between two nitrides or other such compounds on Si or Ge": "an error in a change of 0.36 eV, against a bar of 0.40 and 0.26 for predicting no change"}}, "notes": ["every interface is clean and at 0 K; the search lets the outer 3 to 4 Å of each crystal mix, which for a reactive metal can take up most or all of the contact, as that may be only 11 Å thick", "the search is short and can miss the lowest arrangement, and the barriers have no image lowering or band bending", "the k-mesh is shifted to leave out the zone's centre, so states at a band's very edge aren't sampled; a negative barrier means that the Fermi level lies in the band, and its size is rough", "VASP supplied the band edges' small steps from the k-mesh to the true extrema, and the spin–orbit shift", "the two mixed elements' chemical potentials differ as the energies of formation of CdSe and CdTe do, or as nearly as the contact allows", "Cd₂SeTe is an ordered crystal, which stands for the alloy with equal parts", "a parent compound's calculated gap is 0.2 to 0.4 eV too narrow, so this crystal's is probably narrower than the real alloy's"], "caution": "Some of these results are doubtful; see the notes after them.", "electron_barrier_eV": -0.4, "hole_barrier_eV": 1.5, "hse06_band_gap_eV": 1.1, "interface_energy_J_per_m2": 1.56, "interface_energy_with_no_reservoir_J_per_m2": 2.02, "values_are": "means over the cells", "cells_without_a_result": 0, "barrier_standard_error_eV": 0.25, "barrier_standard_error_is": "from the difference between a cell's two interfaces", "chemical_potentials_against_the_elements_eV": {"Cd": -0.55, "Se": -0.95, "Te": -0.55, "Cr": 0.0}, "cells": [{"contact_face": "(110)", "contact_strains_percent": [5.9, -5.0], "area_angstrom2": 56.9, "formula": "Cd19Cr70Se16Te10", "electron_barrier_eV": -0.37, "hole_barrier_eV": 1.47, "interface_energy_J_per_m2": 1.35, "rough_electron_barriers_at_the_semiconductors_upper_and_lower_faces_from_the_field_in_its_middle_eV": [0.18, -0.92], "k_mesh": [4, 4, 1], "largest_force_eV_per_angstrom": 0.028, "relaxation_settled": true, "thickest_mixed_layer_angstrom": 0.0, "contact_atoms": 70, "contact_atoms_over_3.6_angstrom_from_the_semiconductors": 50, "structure_from_the_learned_potential": {"lattice_angstrom": [[4.501, 6.324, 0.0], [-4.501, 6.324, 0.0], [-2.298, 1.4, 40.744]], "species": ["Cr", "Cr", "Cr", "Cr", "Cr", "Cr", "Cr", "Cr", "Cr", "Cr", "Cr", "Cr", "Cr", "Cr", "Cr", "Cr", "Cr", "Cr", "Cr", "Cr", "Se", "Se", "Se", "Se", "Cd", "Te", "Te", "Cd", "Cd", "Se", "Cd", "Se", "Cd", "Cd", "Te", "Cd", "Te", "Se", "Cd", "Se", "Cd", "Cd", "Te", "Cd", "Te", "Se", "Cd", "Se", "Cd", "Cd", "Te", "Cd", "Te", "Se", "Cd", "Se", "Cd", "Cd", "Cd", "Te", "Te", "Se", "Se", "Se", "Se", "Cr", "Cr", "Cr", "Cr", "Cr", "Cr", "Cr", "Cr", "Cr", "Cr", "Cr", "Cr", "Cr", "Cr", "Cr", "Cr", "Cr", "Cr", "Cr", "Cr", "Cr", "Cr", "Cr", "Cr", "Cr", "Cr", "Cr", "Cr", "Cr", "Cr", "Cr", "Cr", "Cr", "Cr", "Cr", "Cr", "Cr", "Cr", "Cr", "Cr", "Cr", "Cr", "Cr", "Cr", "Cr", "Cr", "Cr", "Cr", "Cr", "Cr"], "cartesian_positions_angstrom": [[0.243, 10.942, -16.422], [2.448, 4.019, -16.425], [0.203, 0.876, -16.419], [-2.026, 7.797, -16.405], [2.475, 6.533, -16.379], [0.217, 3.383, -16.374], [-2.045, 5.292, -16.369], [0.208, 8.441, -16.362], [0.216, 5.917, -16.319], [-2.037, 2.744, -16.301], [3.639, 5.547, -14.528], [1.35, 2.435, -14.47], [-0.944, 9.408, -14.465], [-3.212, 6.271, -14.457], [-0.933, 4.384, -14.372], [1.362, 7.444, -14.334], [1.306, 10.055, -14.324], [-0.895, 1.791, -14.289], [1.36, 4.943, -14.281], [-0.908, 6.856, -14.272], [2.677, 6.372, -12.581], [0.252, 3.39, -12.552], [0.276, 8.615, -12.548], [-2.259, 5.223, -12.53], [-2.328, 7.927, -11.934], [2.278, 8.125, -9.308], [-2.258, 7.877, -9.127], [-0.148, 0.287, -8.374], [0.161, 6.652, -8.402], [0.0, 10.984, -6.696], [2.232, 3.256, -6.765], [-0.011, 4.694, -6.718], [-2.244, 3.148, -6.843], [0.0, 12.537, -4.5], [-2.25, 7.905, -4.5], [0.0, 6.213, -4.5], [2.25, 7.905, -4.5], [0.0, 11.068, -2.25], [2.25, 3.273, -2.25], [0.0, 4.744, -2.25], [-2.25, 3.273, -2.25], [0.0, 12.537, 0.0], [-2.25, 7.905, 0.0], [0.0, 6.213, 0.0], [2.25, 7.905, 0.0], [0.0, 11.068, 2.25], [2.25, 3.273, 2.25], [0.0, 4.744, 2.25], [-2.25, 3.273, 2.25], [0.0, 12.537, 4.5], [-2.25, 7.905, 4.5], [0.0, 6.213, 4.5], [2.25, 7.905, 4.5], [-0.015, 10.991, 6.678], [2.24, 3.165, 6.889], [0.004, 4.677, 6.684], [-2.252, 3.187, 6.871], [0.01, 6.688, 8.355], [-0.012, 0.348, 8.347], [2.257, 8.028, 9.247], [-2.256, 7.98, 9.258], [-2.248, 4.906, 12.455], [0.335, 2.772, 12.467], [0.003, 8.067, 12.471], [2.596, 5.92, 12.469], [-0.977, 6.381, 14.17], [1.273, 9.547, 14.171], [-0.927, 1.284, 14.171], [1.324, 4.443, 14.173], [-0.957, 3.842, 14.209], [1.3, 6.996, 14.211], [1.332, 1.913, 14.398], [-3.24, 5.758, 14.398], [3.587, 5.069, 14.404], [-0.99, 8.922, 14.406], [2.424, 8.576, 16.194], [0.175, 5.412, 16.196], [-2.082, 4.784, 16.271], [0.17, 7.945, 16.271], [0.178, 2.879, 16.27], [2.429, 6.04, 16.271], [0.156, 0.373, 16.334], [-2.057, 7.289, 16.334], [2.405, 3.534, 16.335], [0.194, 10.453, 16.336], [1.299, 9.522, 18.293], [-0.951, 6.36, 18.294], [1.298, 6.995, 18.272], [-0.953, 1.303, 18.29], [-0.953, 3.832, 18.271], [1.298, 4.465, 18.29], [3.547, 5.102, 18.33], [1.296, 1.939, 18.33], [-0.95, 8.886, 18.332], [-3.201, 5.724, 18.332], [2.423, 8.576, 20.304], [0.173, 5.413, 20.303], [2.421, 6.047, 20.314], [0.173, 0.352, 20.339], [0.17, 2.884, 20.312], [2.424, 3.514, 20.338], [0.172, 10.471, 20.344], [-2.079, 7.309, 20.343], [0.173, 7.942, 20.323], [-2.078, 4.78, 20.322], [-0.955, 1.304, 22.326], [1.296, 4.457, 22.324], [3.546, 5.095, 22.361], [-3.208, 5.73, 22.368], [1.296, 1.936, 22.358], [-0.954, 8.891, 22.368], [1.295, 9.526, 22.35], [-0.956, 6.361, 22.351], [1.293, 7.0, 22.317], [-0.957, 3.836, 22.317]]}, "structure_relaxed_in_r2scan": {"lattice_angstrom": [[4.501, 6.324, 0.0], [-4.501, 6.324, 0.0], [-2.294, 1.379, 40.71]], "species": ["Cr", "Cr", "Cr", "Cr", "Cr", "Cr", "Cr", "Cr", "Cr", "Cr", "Cr", "Cr", "Cr", "Cr", "Cr", "Cr", "Cr", "Cr", "Cr", "Cr", "Se", "Se", "Se", "Se", "Cd", "Te", "Te", "Cd", "Cd", "Se", "Cd", "Se", "Cd", "Cd", "Te", "Cd", "Te", "Se", "Cd", "Se", "Cd", "Cd", "Te", "Cd", "Te", "Se", "Cd", "Se", "Cd", "Cd", "Te", "Cd", "Te", "Se", "Cd", "Se", "Cd", "Cd", "Cd", "Te", "Te", "Se", "Se", "Se", "Se", "Cr", "Cr", "Cr", "Cr", "Cr", "Cr", "Cr", "Cr", "Cr", "Cr", "Cr", "Cr", "Cr", "Cr", "Cr", "Cr", "Cr", "Cr", "Cr", "Cr", "Cr", "Cr", "Cr", "Cr", "Cr", "Cr", "Cr", "Cr", "Cr", "Cr", "Cr", "Cr", "Cr", "Cr", "Cr", "Cr", "Cr", "Cr", "Cr", "Cr", "Cr", "Cr", "Cr", "Cr", "Cr", "Cr", "Cr", "Cr", "Cr", "Cr"], "cartesian_positions_angstrom": [[0.245, 10.943, -16.405], [2.428, 4.05, -16.407], [0.188, 0.904, -16.4], [-2.013, 7.786, -16.39], [2.478, 6.54, -16.366], [0.22, 3.393, -16.373], [-2.062, 5.309, -16.358], [0.19, 8.462, -16.355], [0.213, 5.923, -16.279], [-2.041, 2.751, -16.282], [3.641, 5.589, -14.521], [1.34, 2.482, -14.473], [-0.941, 9.388, -14.462], [-3.193, 6.233, -14.456], [-0.913, 4.349, -14.351], [1.361, 7.469, -14.327], [1.311, 10.048, -14.329], [-0.902, 1.802, -14.282], [1.358, 4.966, -14.282], [-0.896, 6.857, -14.295], [2.659, 6.375, -12.558], [0.282, 3.416, -12.492], [0.274, 8.643, -12.508], [-2.259, 5.2, -12.496], [-2.328, 7.897, -12.04], [2.272, 8.086, -9.297], [-2.254, 7.866, -9.15], [-0.119, 0.265, -8.392], [0.132, 6.597, -8.444], [0.001, 10.976, -6.676], [2.239, 3.225, -6.812], [-0.002, 4.678, -6.695], [-2.243, 3.14, -6.868], [0.0, 12.537, -4.5], [-2.25, 7.905, -4.5], [0.0, 6.213, -4.5], [2.25, 7.905, -4.5], [0.0, 11.068, -2.25], [2.25, 3.273, -2.25], [0.0, 4.744, -2.25], [-2.25, 3.273, -2.25], [0.0, 12.537, 0.0], [-2.25, 7.905, 0.0], [0.0, 6.213, 0.0], [2.25, 7.905, 0.0], [0.0, 11.068, 2.25], [2.25, 3.273, 2.25], [0.0, 4.744, 2.25], [-2.25, 3.273, 2.25], [0.0, 12.537, 4.5], [-2.25, 7.905, 4.5], [0.0, 6.213, 4.5], [2.25, 7.905, 4.5], [0.004, 10.993, 6.656], [2.26, 3.169, 6.902], [0.021, 4.674, 6.659], [-2.236, 3.193, 6.885], [0.038, 6.657, 8.373], [0.013, 0.333, 8.36], [2.28, 8.024, 9.234], [-2.227, 7.976, 9.244], [-2.237, 4.912, 12.484], [0.302, 2.745, 12.487], [0.014, 8.066, 12.493], [2.56, 5.883, 12.488], [-0.98, 6.366, 14.212], [1.27, 9.528, 14.21], [-0.944, 1.279, 14.204], [1.305, 4.439, 14.211], [-0.966, 3.824, 14.254], [1.292, 6.981, 14.252], [1.328, 1.93, 14.436], [-3.254, 5.719, 14.439], [3.582, 5.089, 14.444], [-1.004, 8.879, 14.439], [2.414, 8.568, 16.205], [0.164, 5.406, 16.206], [-2.097, 4.781, 16.292], [0.153, 7.943, 16.291], [0.174, 2.865, 16.287], [2.424, 6.03, 16.288], [0.134, 0.379, 16.351], [-2.056, 7.267, 16.35], [2.384, 3.541, 16.351], [0.195, 10.43, 16.351], [1.285, 9.511, 18.301], [-0.965, 6.35, 18.302], [1.289, 6.985, 18.289], [-0.954, 1.297, 18.3], [-0.963, 3.824, 18.29], [1.296, 4.459, 18.297], [3.534, 5.094, 18.332], [1.283, 1.932, 18.33], [-0.955, 8.875, 18.327], [-3.205, 5.714, 18.325], [2.41, 8.573, 20.32], [0.159, 5.411, 20.32], [2.423, 6.031, 20.321], [0.153, 0.353, 20.328], [0.176, 2.872, 20.321], [2.404, 3.512, 20.329], [0.174, 10.458, 20.328], [-2.08, 7.294, 20.329], [0.167, 7.933, 20.32], [-2.085, 4.77, 20.322], [-0.952, 1.289, 22.324], [1.297, 4.447, 22.328], [3.536, 5.085, 22.346], [-3.206, 5.719, 22.363], [1.285, 1.924, 22.348], [-0.956, 8.879, 22.359], [1.294, 9.515, 22.342], [-0.951, 6.354, 22.338], [1.288, 6.992, 22.327], [-0.966, 3.829, 22.325]]}}, {"contact_face": "(110)", "contact_strains_percent": [6.0, 5.4], "area_angstrom2": 56.9, "formula": "Cd20Cr63Se15Te11", "electron_barrier_eV": -0.3, "hole_barrier_eV": 1.4, "interface_energy_J_per_m2": 1.64, "rough_electron_barriers_at_the_semiconductors_upper_and_lower_faces_from_the_field_in_its_middle_eV": [0.2, -0.8], "k_mesh": [4, 4, 1], "largest_force_eV_per_angstrom": 0.082, "relaxation_settled": true, "thickest_mixed_layer_angstrom": 0.0, "contact_atoms": 63, "contact_atoms_over_3.6_angstrom_from_the_semiconductors": 45, "structure_from_the_learned_potential": {"lattice_angstrom": [[4.501, 6.324, 0.0], [-4.501, 6.324, 0.0], [-0.964, 2.951, 39.942]], "species": ["Cr", "Cr", "Cr", "Cr", "Cr", "Cr", "Cr", "Cr", "Cr", "Cr", "Cr", "Cr", "Cr", "Cr", "Cr", "Cr", "Cr", "Cr", "Se", "Se", "Se", "Te", "Cd", "Cd", "Te", "Te", "Cd", "Cd", "Se", "Cd", "Se", "Cd", "Cd", "Te", "Cd", "Te", "Se", "Cd", "Se", "Cd", "Cd", "Te", "Cd", "Te", "Se", "Cd", "Se", "Cd", "Cd", "Te", "Cd", "Te", "Se", "Cd", "Se", "Cd", "Cd", "Cd", "Te", "Te", "Se", "Se", "Se", "Se", "Cr", "Cr", "Cr", "Cr", "Cr", "Cr", "Cr", "Cr", "Cr", "Cr", "Cr", "Cr", "Cr", "Cr", "Cr", "Cr", "Cr", "Cr", "Cr", "Cr", "Cr", "Cr", "Cr", "Cr", "Cr", "Cr", "Cr", "Cr", "Cr", "Cr", "Cr", "Cr", "Cr", "Cr", "Cr", "Cr", "Cr", "Cr", "Cr", "Cr", "Cr", "Cr", "Cr", "Cr", "Cr"], "cartesian_positions_angstrom": [[0.001, 1.671, -15.916], [1.479, 7.972, -15.917], [-1.477, 7.971, -15.916], [0.001, 5.888, -15.894], [-3.013, 5.891, -15.886], [3.014, 5.89, -15.886], [0.003, 10.127, -15.843], [1.496, 3.827, -15.846], [-1.491, 3.827, -15.846], [-2.954, 8.055, -14.095], [2.959, 8.053, -14.096], [-1.485, 10.021, -14.066], [1.491, 10.022, -14.066], [0.004, 7.941, -13.961], [0.004, 3.777, -13.969], [1.586, 5.959, -13.932], [-1.577, 5.958, -13.931], [0.004, 12.339, -13.814], [0.003, 1.916, -12.268], [3.004, 5.11, -12.134], [-2.995, 5.111, -12.134], [0.005, 5.629, -11.907], [-1.543, 8.531, -11.714], [1.548, 8.53, -11.714], [2.192, 7.971, -9.058], [-2.178, 7.97, -9.056], [0.008, 6.236, -8.779], [0.007, 0.124, -8.855], [-0.001, 11.103, -6.806], [2.297, 3.275, -6.707], [-0.001, 4.657, -6.722], [-2.298, 3.274, -6.708], [0.0, 12.537, -4.5], [-2.25, 7.905, -4.5], [0.0, 6.213, -4.5], [2.25, 7.905, -4.5], [0.0, 11.068, -2.25], [2.25, 3.273, -2.25], [0.0, 4.744, -2.25], [-2.25, 3.273, -2.25], [0.0, 12.537, 0.0], [-2.25, 7.905, 0.0], [0.0, 6.213, 0.0], [2.25, 7.905, 0.0], [0.0, 11.068, 2.25], [2.25, 3.273, 2.25], [0.0, 4.744, 2.25], [-2.25, 3.273, 2.25], [0.0, 12.537, 4.5], [-2.25, 7.905, 4.5], [0.0, 6.213, 4.5], [2.25, 7.905, 4.5], [-0.024, 10.99, 6.674], [2.233, 3.155, 6.897], [-0.002, 4.676, 6.682], [-2.26, 3.192, 6.859], [-0.017, 0.345, 8.348], [-0.012, 6.673, 8.37], [2.242, 8.026, 9.224], [-2.268, 7.981, 9.275], [0.427, 7.551, 12.595], [2.155, 3.817, 12.597], [-1.14, 4.471, 12.623], [3.736, 6.897, 12.631], [-0.984, 6.63, 14.299], [-0.935, 11.071, 14.303], [-0.955, 2.526, 14.313], [1.994, 6.756, 14.312], [0.593, 4.619, 14.311], [-2.448, 8.716, 14.445], [0.539, 8.98, 14.444], [-2.55, 4.647, 14.451], [-3.863, 6.724, 14.459], [-0.957, 8.845, 16.232], [2.049, 8.835, 16.233], [0.538, 2.535, 16.235], [0.528, 6.727, 16.253], [2.057, 4.642, 16.252], [-0.964, 4.62, 16.297], [3.547, 6.748, 16.299], [-2.427, 6.71, 16.337], [0.511, 10.981, 16.339], [2.044, 6.742, 18.204], [0.535, 4.63, 18.205], [-0.96, 2.521, 18.215], [0.545, 8.833, 18.218], [-0.951, 6.742, 18.206], [-2.46, 4.611, 18.23], [-0.97, 10.952, 18.208], [-2.467, 8.857, 18.217], [-3.963, 6.759, 18.23], [0.545, 6.736, 20.166], [-0.96, 4.627, 20.166], [2.037, 8.843, 20.158], [-0.961, 8.849, 20.153], [-2.463, 6.739, 20.17], [0.542, 10.949, 20.167], [2.033, 4.629, 20.163], [0.542, 2.531, 20.158], [3.538, 6.738, 20.173], [-0.962, 6.741, 22.099], [-2.464, 4.637, 22.106], [0.537, 8.832, 22.111], [-2.461, 8.835, 22.111], [-3.959, 6.741, 22.096], [-0.962, 10.958, 22.113], [0.538, 4.639, 22.106], [-0.962, 2.515, 22.124], [2.034, 6.739, 22.096]]}, "structure_relaxed_in_r2scan": {"lattice_angstrom": [[4.501, 6.324, 0.0], [-4.501, 6.324, 0.0], [-0.962, 2.952, 39.773]], "species": ["Cr", "Cr", "Cr", "Cr", "Cr", "Cr", "Cr", "Cr", "Cr", "Cr", "Cr", "Cr", "Cr", "Cr", "Cr", "Cr", "Cr", "Cr", "Se", "Se", "Se", "Te", "Cd", "Cd", "Te", "Te", "Cd", "Cd", "Se", "Cd", "Se", "Cd", "Cd", "Te", "Cd", "Te", "Se", "Cd", "Se", "Cd", "Cd", "Te", "Cd", "Te", "Se", "Cd", "Se", "Cd", "Cd", "Te", "Cd", "Te", "Se", "Cd", "Se", "Cd", "Cd", "Cd", "Te", "Te", "Se", "Se", "Se", "Se", "Cr", "Cr", "Cr", "Cr", "Cr", "Cr", "Cr", "Cr", "Cr", "Cr", "Cr", "Cr", "Cr", "Cr", "Cr", "Cr", "Cr", "Cr", "Cr", "Cr", "Cr", "Cr", "Cr", "Cr", "Cr", "Cr", "Cr", "Cr", "Cr", "Cr", "Cr", "Cr", "Cr", "Cr", "Cr", "Cr", "Cr", "Cr", "Cr", "Cr", "Cr", "Cr", "Cr", "Cr", "Cr"], "cartesian_positions_angstrom": [[-0.003, 1.694, -15.837], [1.479, 8.0, -15.851], [-1.478, 7.998, -15.847], [-0.0, 5.925, -15.905], [-3.003, 5.912, -15.894], [3.001, 5.912, -15.894], [0.002, 10.119, -15.82], [1.493, 3.806, -15.82], [-1.496, 3.806, -15.822], [-3.05, 8.032, -14.009], [3.052, 8.033, -14.011], [-1.497, 10.098, -14.055], [1.496, 10.098, -14.056], [0.0, 7.955, -13.936], [-0.002, 3.856, -14.016], [1.6, 5.939, -13.985], [-1.599, 5.938, -13.984], [-0.0, 12.214, -13.912], [0.0, 2.294, -12.135], [3.005, 5.257, -12.144], [-3.006, 5.261, -12.143], [0.001, 5.874, -11.976], [-1.513, 8.672, -11.729], [1.511, 8.676, -11.729], [2.213, 7.972, -9.074], [-2.209, 7.972, -9.073], [0.002, 6.327, -8.698], [0.002, 0.074, -8.874], [0.001, 11.087, -6.772], [2.294, 3.255, -6.751], [0.0, 4.657, -6.695], [-2.293, 3.254, -6.752], [0.0, 12.537, -4.5], [-2.25, 7.905, -4.5], [0.0, 6.213, -4.5], [2.25, 7.905, -4.5], [0.0, 11.068, -2.25], [2.25, 3.273, -2.25], [0.0, 4.744, -2.25], [-2.25, 3.273, -2.25], [0.0, 12.537, 0.0], [-2.25, 7.905, 0.0], [0.0, 6.213, 0.0], [2.25, 7.905, 0.0], [0.0, 11.068, 2.25], [2.25, 3.273, 2.25], [0.0, 4.744, 2.25], [-2.25, 3.273, 2.25], [0.0, 12.537, 4.5], [-2.25, 7.905, 4.5], [0.0, 6.213, 4.5], [2.25, 7.905, 4.5], [-0.008, 10.985, 6.657], [2.252, 3.152, 6.917], [0.012, 4.663, 6.659], [-2.247, 3.186, 6.883], [-0.001, 0.32, 8.366], [0.011, 6.641, 8.377], [2.257, 8.007, 9.228], [-2.247, 7.96, 9.267], [0.43, 7.538, 12.641], [2.125, 3.854, 12.64], [-1.178, 4.41, 12.679], [3.756, 6.937, 12.69], [-1.003, 6.687, 14.378], [-0.934, 11.03, 14.379], [-0.966, 2.527, 14.426], [1.997, 6.776, 14.386], [0.568, 4.619, 14.391], [-2.47, 8.746, 14.482], [0.542, 8.968, 14.485], [-2.54, 4.66, 14.544], [-3.876, 6.73, 14.55], [-0.963, 8.857, 16.267], [2.056, 8.849, 16.257], [0.517, 2.543, 16.257], [0.506, 6.753, 16.25], [2.07, 4.639, 16.246], [-0.982, 4.64, 16.331], [3.558, 6.747, 16.336], [-2.431, 6.731, 16.393], [0.505, 10.982, 16.392], [2.032, 6.736, 18.204], [0.543, 4.654, 18.21], [-0.963, 2.532, 18.219], [0.539, 8.843, 18.232], [-0.953, 6.754, 18.214], [-2.464, 4.62, 18.234], [-0.973, 10.962, 18.215], [-2.466, 8.869, 18.232], [-3.963, 6.771, 18.23], [0.548, 6.752, 20.12], [-0.951, 4.638, 20.114], [2.038, 8.847, 20.095], [-0.962, 8.863, 20.1], [-2.458, 6.748, 20.113], [0.537, 10.964, 20.113], [2.023, 4.637, 20.12], [0.537, 2.543, 20.095], [3.526, 6.754, 20.119], [-0.959, 6.747, 21.994], [-2.461, 4.645, 21.994], [0.539, 8.855, 22.012], [-2.463, 8.846, 22.013], [-3.961, 6.747, 21.995], [-0.965, 10.979, 22.004], [0.54, 4.649, 21.99], [-0.962, 2.534, 22.011], [2.031, 6.743, 21.992]]}}, {"contact_face": "(110)", "contact_strains_percent": [6.0, 5.4], "area_angstrom2": 56.9, "formula": "Cd21Cr63Se14Te12", "electron_barrier_eV": -0.54, "hole_barrier_eV": 1.63, "interface_energy_J_per_m2": 1.69, "rough_electron_barriers_at_the_semiconductors_upper_and_lower_faces_from_the_field_in_its_middle_eV": [-0.62, -0.46], "k_mesh": [4, 4, 1], "largest_force_eV_per_angstrom": 0.076, "relaxation_settled": true, "thickest_mixed_layer_angstrom": 0.0, "contact_atoms": 63, "contact_atoms_over_3.6_angstrom_from_the_semiconductors": 45, "structure_from_the_learned_potential": {"lattice_angstrom": [[4.501, 6.324, 0.0], [-4.501, 6.324, 0.0], [1.286, 0.317, 39.878]], "species": ["Cr", "Cr", "Cr", "Cr", "Cr", "Cr", "Cr", "Cr", "Cr", "Cr", "Cr", "Cr", "Cr", "Cr", "Cr", "Cr", "Cr", "Cr", "Se", "Se", "Se", "Te", "Cd", "Cd", "Te", "Te", "Cd", "Cd", "Se", "Cd", "Se", "Cd", "Cd", "Te", "Cd", "Te", "Se", "Cd", "Se", "Cd", "Cd", "Te", "Cd", "Te", "Se", "Cd", "Se", "Cd", "Cd", "Te", "Cd", "Te", "Se", "Cd", "Se", "Cd", "Cd", "Cd", "Te", "Te", "Cd", "Te", "Se", "Se", "Se", "Cr", "Cr", "Cr", "Cr", "Cr", "Cr", "Cr", "Cr", "Cr", "Cr", "Cr", "Cr", "Cr", "Cr", "Cr", "Cr", "Cr", "Cr", "Cr", "Cr", "Cr", "Cr", "Cr", "Cr", "Cr", "Cr", "Cr", "Cr", "Cr", "Cr", "Cr", "Cr", "Cr", "Cr", "Cr", "Cr", "Cr", "Cr", "Cr", "Cr", "Cr", "Cr", "Cr", "Cr", "Cr"], "cartesian_positions_angstrom": [[0.821, 2.901, -15.942], [-0.632, 0.708, -15.936], [-1.63, 3.536, -15.934], [-2.668, 6.401, -15.929], [-0.163, 5.696, -15.841], [-1.132, 8.499, -15.834], [1.326, 7.762, -15.83], [0.352, 10.562, -15.842], [2.342, 4.968, -15.822], [-3.199, 7.867, -14.112], [-2.162, 4.952, -14.105], [-1.114, 2.079, -14.094], [1.922, 6.416, -14.058], [-1.742, 9.841, -14.042], [0.929, 9.246, -13.933], [-0.72, 7.012, -13.91], [0.273, 4.266, -13.875], [-0.088, 11.996, -13.882], [-2.677, 6.448, -12.312], [-1.618, 3.49, -12.281], [0.586, 6.001, -12.077], [-0.402, 10.211, -11.812], [1.358, 2.938, -11.627], [3.237, 6.929, -11.663], [2.329, 7.938, -9.116], [-2.37, 8.054, -9.088], [-0.032, 6.435, -9.107], [0.014, 0.124, -8.31], [0.031, 10.874, -6.611], [2.148, 3.285, -6.72], [-0.014, 4.868, -6.888], [-2.106, 3.254, -6.729], [0.0, 12.537, -4.5], [-2.25, 7.905, -4.5], [0.0, 6.213, -4.5], [2.25, 7.905, -4.5], [0.0, 11.068, -2.25], [2.25, 3.273, -2.25], [0.0, 4.744, -2.25], [-2.25, 3.273, -2.25], [0.0, 12.537, 0.0], [-2.25, 7.905, 0.0], [0.0, 6.213, 0.0], [2.25, 7.905, 0.0], [0.0, 11.068, 2.25], [2.25, 3.273, 2.25], [0.0, 4.744, 2.25], [-2.25, 3.273, 2.25], [0.0, 12.537, 4.5], [-2.25, 7.905, 4.5], [0.0, 6.213, 4.5], [2.25, 7.905, 4.5], [-0.016, 10.997, 6.701], [2.239, 3.147, 6.843], [-0.002, 4.669, 6.693], [-2.261, 3.25, 6.788], [-0.112, 6.625, 8.387], [0.13, 0.266, 8.439], [2.26, 7.899, 9.151], [-2.243, 8.091, 9.277], [2.098, 7.93, 11.963], [2.718, 4.722, 12.231], [-0.549, 6.986, 12.497], [0.579, 1.221, 12.581], [-2.744, 4.468, 12.579], [-1.939, 8.059, 14.219], [3.218, 6.652, 14.218], [-0.9, 5.266, 14.223], [-0.232, 10.258, 14.247], [-3.4, 5.985, 14.361], [0.774, 7.435, 14.406], [1.486, 4.532, 14.417], [2.192, 9.412, 14.421], [0.092, 2.56, 14.431], [-1.378, 6.712, 16.158], [0.123, 8.785, 16.173], [3.649, 5.262, 16.178], [2.162, 3.184, 16.185], [1.136, 5.999, 16.192], [0.627, 1.092, 16.247], [-2.843, 4.566, 16.262], [2.672, 8.063, 16.29], [-0.4, 3.912, 16.295], [0.151, 2.486, 18.178], [3.134, 6.685, 18.163], [-3.362, 5.989, 18.159], [1.656, 4.58, 18.166], [-0.367, 10.21, 18.16], [2.119, 9.493, 18.177], [-1.854, 8.093, 18.155], [0.619, 7.393, 18.163], [-0.857, 5.294, 18.163], [0.638, 1.065, 20.105], [3.641, 5.28, 20.114], [-2.861, 4.579, 20.107], [2.138, 3.184, 20.102], [0.134, 8.799, 20.107], [2.634, 8.088, 20.114], [-1.37, 6.694, 20.11], [1.133, 5.992, 20.099], [-0.365, 3.885, 20.111], [-3.378, 5.981, 22.053], [-0.35, 10.202, 22.047], [2.125, 9.507, 22.049], [-1.853, 8.109, 22.041], [0.643, 7.39, 22.052], [3.118, 6.69, 22.045], [-0.865, 5.288, 22.045], [1.647, 4.593, 22.05], [0.12, 2.462, 22.039]]}, "structure_relaxed_in_r2scan": {"lattice_angstrom": [[4.501, 6.324, 0.0], [-4.501, 6.324, 0.0], [1.303, 0.306, 39.727]], "species": ["Cr", "Cr", "Cr", "Cr", "Cr", "Cr", "Cr", "Cr", "Cr", "Cr", "Cr", "Cr", "Cr", "Cr", "Cr", "Cr", "Cr", "Cr", "Se", "Se", "Se", "Te", "Cd", "Cd", "Te", "Te", "Cd", "Cd", "Se", "Cd", "Se", "Cd", "Cd", "Te", "Cd", "Te", "Se", "Cd", "Se", "Cd", "Cd", "Te", "Cd", "Te", "Se", "Cd", "Se", "Cd", "Cd", "Te", "Cd", "Te", "Se", "Cd", "Se", "Cd", "Cd", "Cd", "Te", "Te", "Cd", "Te", "Se", "Se", "Se", "Cr", "Cr", "Cr", "Cr", "Cr", "Cr", "Cr", "Cr", "Cr", "Cr", "Cr", "Cr", "Cr", "Cr", "Cr", "Cr", "Cr", "Cr", "Cr", "Cr", "Cr", "Cr", "Cr", "Cr", "Cr", "Cr", "Cr", "Cr", "Cr", "Cr", "Cr", "Cr", "Cr", "Cr", "Cr", "Cr", "Cr", "Cr", "Cr", "Cr", "Cr", "Cr", "Cr", "Cr", "Cr"], "cartesian_positions_angstrom": [[0.822, 2.91, -15.897], [-0.648, 0.72, -15.897], [-1.638, 3.539, -15.914], [-2.677, 6.413, -15.918], [-0.174, 5.705, -15.802], [-1.159, 8.505, -15.805], [1.331, 7.776, -15.807], [0.347, 10.571, -15.798], [2.336, 4.974, -15.798], [-3.234, 7.823, -14.09], [-2.168, 4.958, -14.07], [-1.096, 2.128, -14.074], [1.883, 6.43, -14.052], [-1.698, 9.859, -14.034], [0.859, 9.288, -13.935], [-0.664, 6.989, -13.924], [0.259, 4.311, -13.867], [-0.079, 11.975, -13.89], [-2.625, 6.465, -12.272], [-1.648, 3.498, -12.237], [0.58, 6.013, -12.033], [-0.407, 10.227, -11.759], [1.342, 2.966, -11.684], [3.269, 6.938, -11.711], [2.344, 7.874, -9.091], [-2.386, 8.053, -9.098], [-0.054, 6.393, -9.21], [0.039, 0.078, -8.311], [0.041, 10.852, -6.567], [2.138, 3.294, -6.769], [-0.009, 4.888, -6.858], [-2.081, 3.243, -6.794], [0.0, 12.537, -4.5], [-2.25, 7.905, -4.5], [0.0, 6.213, -4.5], [2.25, 7.905, -4.5], [0.0, 11.068, -2.25], [2.25, 3.273, -2.25], [0.0, 4.744, -2.25], [-2.25, 3.273, -2.25], [0.0, 12.537, 0.0], [-2.25, 7.905, 0.0], [0.0, 6.213, 0.0], [2.25, 7.905, 0.0], [0.0, 11.068, 2.25], [2.25, 3.273, 2.25], [0.0, 4.744, 2.25], [-2.25, 3.273, 2.25], [0.0, 12.537, 4.5], [-2.25, 7.905, 4.5], [0.0, 6.213, 4.5], [2.25, 7.905, 4.5], [-0.013, 11.003, 6.691], [2.246, 3.143, 6.878], [0.008, 4.68, 6.689], [-2.254, 3.238, 6.832], [-0.082, 6.597, 8.455], [0.093, 0.238, 8.494], [2.259, 7.93, 9.185], [-2.248, 8.062, 9.279], [2.149, 7.932, 12.099], [2.697, 4.733, 12.26], [-0.555, 6.954, 12.513], [0.611, 1.229, 12.613], [-2.771, 4.475, 12.576], [-1.895, 8.055, 14.268], [3.221, 6.656, 14.286], [-0.895, 5.263, 14.263], [-0.295, 10.275, 14.306], [-3.396, 5.972, 14.401], [0.717, 7.428, 14.44], [1.482, 4.516, 14.458], [2.162, 9.485, 14.475], [0.121, 2.539, 14.484], [-1.372, 6.705, 16.159], [0.12, 8.791, 16.185], [3.639, 5.25, 16.164], [2.156, 3.175, 16.216], [1.123, 5.989, 16.208], [0.631, 1.092, 16.266], [-2.835, 4.55, 16.286], [2.672, 8.048, 16.278], [-0.402, 3.898, 16.33], [0.15, 2.478, 18.164], [3.135, 6.674, 18.154], [-3.36, 5.987, 18.155], [1.657, 4.575, 18.158], [-0.364, 10.201, 18.157], [2.111, 9.487, 18.171], [-1.853, 8.095, 18.148], [0.63, 7.387, 18.158], [-0.849, 5.299, 18.163], [0.651, 1.048, 20.065], [3.648, 5.271, 20.051], [-2.858, 4.569, 20.058], [2.135, 3.184, 20.052], [0.133, 8.797, 20.056], [2.649, 8.08, 20.058], [-1.362, 6.698, 20.056], [1.137, 6.0, 20.058], [-0.363, 3.884, 20.046], [-3.376, 5.973, 21.951], [-0.346, 10.2, 21.951], [2.131, 9.498, 21.956], [-1.847, 8.105, 21.952], [0.654, 7.397, 21.956], [3.13, 6.685, 21.955], [-0.864, 5.283, 21.942], [1.658, 4.596, 21.952], [0.131, 2.458, 21.951]]}}], "notes_on_the_results": {"notes": ["in cells 1, 2 and 3 the two interfaces together are rich in the semiconductor's anions, as the search could choose among a face's endings and add atoms; a real contact with fewer to draw on could have another barrier", "at electron barriers under 0.14 eV the Fermi level is inside r²SCAN's own conduction band, whose electrons may hold the barrier up", "the search could add or remove atoms at the chemical potentials given, as if from a reservoir, and the interface energy includes what that gained; had the two crystals been their only source, with pure elements left over or the alloy's proportions shifted, the same cells would give 2.02 J/m², or less if those elements reacted in turn"]}, "run_times": ["structure search with the learned potential PET-MAD, 4 runs (109 to 158 atoms): 595 to 980 s each on 16 vCPUs (AMD EPYC).", "r²SCAN relaxation in our DFT code, 3 runs (109 to 115 atoms): 212 to 568 s each on 16 vCPUs (AMD EPYC).", "r²SCAN single point in our DFT code (115 atoms): 624 s on 16 vCPUs (AMD EPYC).", "r²SCAN single point in our DFT code, 2 runs (109 to 110 atoms): 237 to 309 s each on 16 vCPUs (AMD EPYC, Intel Xeon)."]}